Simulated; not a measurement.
{"material": "amorphous SiO₂/largely crystalline HfO₂ with an oxide layer of 50% Be and 50% Ho, at 10.9×10¹⁴ cations/cm²", "family": "thinner and thicker dipole layers between amorphous silica and largely crystalline hafnia", "design": {"dopant": "Ho", "codopant": "Be", "share": 50, "cations": 12}, "added_cations_1e14_per_cm2": {"Be": 5.44, "Ho": 5.44}, "method": "Learned potentials made this structure. NEP89 quenched the two films, and PET-MAD relaxed them, and then, with every mass set to 25 u, melted the middle of the stack at 5000 K, held it at 3200 K for 4.5 ps, cooled it to 1400 K in 9 ps and then to 100 K, and relaxed it. r²SCAN in our DFT code at 500 eV (PAW, Γ point, dipole correction) then relaxed it for up to 12 steps, towards 0.12 eV/Å. Atoms tagged 0 stayed where the potentials put them, and those tagged 2 moved as one body. The undoped stacks' and crystalline oxides' values were calculated beforehand in our DFT code, with the same PAW files. A threshold shift is the vacuum step of a blank, which is the same stack with a layer of HfO₂, less this stack's. The learned potential is poor for open 4f shells, so it melted Y in place of Ho, and only the DFT relaxation tells the two apart. There Ho is trivalent, with its 4f electrons held in the core, so their levels are left out of the gap. The blank's layer has as many cations as this one. What HSE06 adds to the blank is taken from a blank with eight. No cell was tested for whether bonds still join the silica to the hafnia.", "check_against_measurements": "At this dose the method failed its check. With La, Al and Y, mean shifts from the blank were 0.37 V off, where predicting no shift gives 0.29, though the three came out in the measured order. From the stack with no layer, which wasn't the check's zero, they were 0.20 V off. The measured values were interpolated or scaled from other doses, and the other elements and quantities are unchecked at this one. No measured shift was compared for Be. No measured shift was compared for Ho.", "limits": "There is no silicon channel, gate metal or fixed charge, and the layer was put at the interface by hand. The potentials have no explicit long-range electrostatics. PET-MAD's energies favour large dipoles more than r²SCAN's do, so it probably exaggerates differences between layers. The slab's free faces can set its gap. The melt's height is fixed by an assumed volume for each oxide, which the added thickness mostly repeats.", "note": "This is one small glass. Its step scatters from glass to glass by 0.6 to 1.2 V, depending on the layer, so only the mean of many is a prediction. A state's shares are as our DFT code divides it among the atoms, and another division would give other shares.", "caution": "Some of these results are doubtful; see the notes after them.", "zero_of_the_shifts": "The blank only adds HfO₂ to HfO₂, which should shift nothing, yet its vacuum step lies 0.41 ± 0.05 V from that of the stack with no layer, for an unknown cause. So the zero of these shifts is unsure by about that much, and those from the blank were mostly more negative than the measured ones. This layer's mean shift is negative from the blank and positive from the stack with no layer, so the calculation doesn't show which way it moves a threshold.", "threshold_shift_of_all_cells_V": {"mean": -0.375, "standard_error": 0.075, "cells": 128, "mean_from_the_stack_with_no_layer": 0.035}, "r2SCAN": {"vacuum_step_hafnia_less_silica_eV": -2.313, "slab_gap_eV": 3.31, "highest_filled_state_shares": {"Si": 0.0, "O": 0.93, "Hf": 0.01, "Be": 0.03, "Ho": 0.03}, "lowest_empty_state_shares": {"Si": 0.0, "O": 0.41, "Hf": 0.59, "Be": 0.0, "Ho": 0.0}, "threshold_shift_V": 0.237, "largest_force_left_eV_per_angstrom": 0.986, "dopants": {"Be": {"effective_coordination_number": 3.12, "oxygen_bond_angstrom": 1.564, "share_of_its_oxygens_on_Si": 0.47, "share_of_its_oxygens_on_Hf": 0.41}, "Ho": {"effective_coordination_number": 5.68, "oxygen_bond_angstrom": 2.279, "share_of_its_oxygens_on_Si": 0.42, "share_of_its_oxygens_on_Hf": 0.58}}, "Si_O_Si_bridges": 39, "oxygens_on_one_Si": 18, "O_O_bonds": 0}, "structure_from_the_learned_potentials": {"cell_angstrom": [10.5, 10.5, 29.0], "elements": "Si Si Si O O Si O Si O O O O O Si O Si O Si O O O Si O O Si O O O O O Si Si Si O Si Si O Si O O O O Si O Si O O O O O Si Si O O O Si Si O O O Si O O Si O O O O O O O O Hf O O O Hf O O O O O O O O O O O Hf Hf O O O O Hf O Hf Hf Hf Hf Hf O O O O Hf O Hf O Hf Hf O O O O Hf O O Hf O Hf Hf Hf O O Hf Hf O Hf Hf O O O O Hf O O O O O O O O O Be Ho O Be O O Ho O O Be O Ho Ho O O O Be O Be O O Ho O O O Ho Be", "tags": "100000100111101010100010000011111100110000011010001111111110111101101000122212212212222111111221112121211212122211211122211221112212212111221221111111111111111111111111111", "positions_angstrom": [[5.028, 6.644, 16.321], [4.351, 6.326, 8.852], [2.448, 8.462, 8.003], [2.838, 4.144, 6.163], [7.627, 9.33, 5.305], [5.653, 1.527, 7.753], [5.19, 0.696, 9.029], [7.677, 0.293, 6.0], [6.146, 0.677, 6.433], [7.148, 3.83, 10.779], [7.294, 8.635, 11.678], [3.777, 6.303, 10.355], [7.346, 7.656, 19.348], [7.079, 5.138, 6.106], [9.296, 10.294, 12.072], [1.261, 4.443, 6.413], [2.017, 4.215, 10.483], [0.442, 7.311, 6.354], [4.78, 9.157, 10.736], [1.574, 8.473, 6.62], [0.241, 3.421, 5.612], [9.214, 2.897, 5.928], [4.521, 1.375, 15.941], [8.537, 1.519, 5.269], [8.112, 7.9, 5.935], [5.745, 7.101, 8.694], [7.882, 7.853, 7.556], [10.353, 6.924, 7.805], [0.431, 6.146, 10.142], [8.954, 2.413, 12.001], [0.082, 7.508, 9.333], [9.655, 1.159, 11.218], [5.989, 4.272, 11.897], [9.554, 8.473, 10.136], [7.291, 6.694, 8.546], [4.309, 4.074, 6.842], [6.221, 0.566, 11.781], [8.922, 8.736, 11.612], [3.362, 9.729, 8.351], [4.557, 2.524, 7.154], [8.149, 4.062, 5.544], [8.451, 0.153, 7.418], [8.473, 1.536, 8.286], [1.915, 9.695, 12.514], [4.086, 10.284, 9.732], [7.405, 5.312, 7.697], [1.422, 8.413, 9.26], [3.285, 7.091, 7.918], [7.002, 2.208, 8.356], [9.685, 7.836, 5.501], [5.909, 9.51, 11.932], [8.738, 3.842, 11.215], [7.934, 6.464, 9.983], [2.558, 5.907, 12.525], [9.857, 3.802, 10.03], [8.19, 0.705, 15.396], [2.128, 0.737, 11.944], [9.04, 1.103, 9.733], [0.738, 1.247, 11.238], [4.376, 4.826, 8.276], [3.165, 5.082, 11.261], [6.319, 5.805, 12.2], [4.415, 4.074, 11.533], [0.697, 4.617, 9.613], [0.984, 4.418, 8.033], [3.154, 0.673, 10.682], [5.192, 9.143, 13.365], [9.368, 2.627, 7.526], [9.776, 0.911, 15.149], [7.318, 6.586, 5.371], [1.026, 5.926, 5.775], [5.529, 4.662, 5.916], [3.981, 9.812, 19.294], [3.759, 6.357, 21.908], [6.246, 1.111, 23.668], [3.759, 9.856, 21.91], [5.883, 2.935, 19.373], [6.288, 6.357, 21.711], [1.041, 6.353, 21.732], [0.981, 9.792, 17.602], [6.245, 4.608, 23.665], [3.447, 1.103, 23.728], [5.053, 1.067, 20.059], [8.686, 8.105, 23.731], [1.001, 4.604, 23.688], [6.246, 8.114, 23.661], [9.015, 2.85, 21.916], [8.908, 3.298, 17.607], [0.601, 9.82, 19.467], [1.577, 6.66, 19.569], [1.259, 6.827, 17.596], [3.989, 7.734, 15.58], [3.767, 2.835, 18.292], [6.288, 9.864, 21.707], [2.298, 6.354, 23.311], [7.301, 1.293, 14.13], [2.03, 8.371, 16.35], [9.472, 2.808, 19.332], [10.133, 1.102, 22.211], [7.257, 10.246, 19.6], [7.539, 9.855, 23.296], [1.548, 7.644, 14.452], [1.042, 9.855, 21.73], [2.386, 0.661, 19.478], [0.859, 2.676, 18.417], [2.297, 2.853, 23.311], [9.124, 6.536, 17.654], [10.13, 4.602, 22.214], [10.308, 7.816, 20.045], [7.539, 6.355, 23.298], [2.298, 9.854, 23.312], [9.015, 9.853, 21.914], [2.35, 8.486, 19.663], [7.744, 9.616, 15.498], [6.29, 2.853, 21.708], [8.284, 8.339, 17.05], [6.452, 7.484, 16.39], [10.017, 4.664, 20.091], [7.538, 2.851, 23.297], [3.446, 8.104, 23.727], [4.877, 4.607, 22.192], [2.313, 2.9, 19.69], [5.703, 6.378, 19.516], [1.043, 2.848, 21.729], [3.761, 2.856, 21.912], [4.346, 3.301, 16.375], [8.752, 6.235, 19.532], [10.031, 8.212, 16.044], [4.876, 8.108, 22.19], [4.878, 1.106, 22.191], [4.591, 6.462, 17.899], [1.002, 8.106, 23.688], [8.685, 4.601, 23.729], [2.369, 2.95, 15.658], [10.131, 8.104, 22.213], [7.616, 1.749, 19.572], [8.853, 9.646, 18.566], [10.156, 1.018, 20.135], [1.002, 1.106, 23.688], [8.688, 1.101, 23.73], [3.573, 9.616, 17.355], [9.016, 6.354, 21.919], [3.445, 4.606, 23.726], [4.873, 8.143, 20.145], [10.352, 6.645, 16.592], [5.397, 9.865, 15.868], [5.968, 9.87, 18.239], [6.556, 1.558, 12.79], [9.677, 7.879, 12.753], [6.143, 3.323, 17.455], [2.282, 0.993, 16.832], [4.912, 4.549, 20.135], [0.717, 3.709, 13.758], [7.285, 2.895, 14.218], [8.005, 3.523, 15.316], [0.155, 9.506, 14.086], [3.264, 8.0, 13.145], [10.376, 5.581, 15.49], [8.919, 5.178, 12.115], [7.284, 4.912, 19.453], [1.939, 2.823, 14.03], [7.509, 1.308, 16.701], [7.584, 2.908, 16.765], [6.265, 3.128, 13.066], [4.847, 5.164, 15.674], [10.188, 3.494, 15.691], [2.512, 1.739, 13.129], [1.979, 10.058, 15.268], [2.3, 4.848, 19.769], [0.348, 5.843, 13.392], [7.66, 6.076, 11.457]]}, "structure_after_r2SCAN": {"cell_angstrom": [10.5, 10.5, 29.0], "elements": "Si Si Si O O Si O Si O O O O O Si O Si O Si O O O Si O O Si O O O O O Si Si Si O Si Si O Si O O O O Si O Si O O O O O Si Si O O O Si Si O O O Si O O Si O O O O O O O O Hf O O O Hf O O O O O O O O O O O Hf Hf O O O O Hf O Hf Hf Hf Hf Hf O O O O Hf O Hf O Hf Hf O O O O Hf O O Hf O Hf Hf Hf O O Hf Hf O Hf Hf O O O O Hf O O O O O O O O O Be Ho O Be O O Ho O O Be O Ho Ho O O O Be O Be O O Ho O O O Ho Be", "tags": "100000100111101010100010000011111100110000011010001111111110111101101000122212212212222111111221112121211212122211211122211221112212212111221221111111111111111111111111111", "positions_angstrom": [[5.004, 6.434, 15.834], [4.351, 6.326, 8.852], [2.448, 8.462, 8.003], [2.838, 4.144, 6.163], [7.627, 9.33, 5.305], [5.653, 1.527, 7.753], [5.222, 0.688, 9.037], [7.677, 0.293, 6.0], [6.146, 0.677, 6.433], [7.116, 3.77, 10.705], [7.191, 8.737, 11.428], [3.789, 6.286, 10.362], [7.321, 7.182, 18.695], [7.079, 5.138, 6.106], [9.228, 10.24, 11.985], [1.261, 4.443, 6.413], [2.019, 4.18, 10.421], [0.442, 7.311, 6.354], [4.651, 9.22, 10.735], [1.574, 8.473, 6.62], [0.241, 3.421, 5.612], [9.214, 2.897, 5.928], [4.566, 1.153, 15.514], [8.537, 1.519, 5.269], [8.112, 7.9, 5.935], [5.745, 7.101, 8.694], [7.882, 7.853, 7.556], [10.353, 6.924, 7.805], [0.401, 6.133, 10.157], [8.874, 2.399, 12.024], [0.083, 7.499, 9.313], [9.583, 1.148, 11.229], [5.989, 4.231, 11.844], [9.521, 8.531, 9.969], [7.291, 6.694, 8.546], [4.309, 4.074, 6.842], [6.057, 0.601, 11.985], [8.816, 8.723, 11.418], [3.362, 9.729, 8.351], [4.557, 2.524, 7.154], [8.149, 4.062, 5.544], [8.451, 0.153, 7.418], [8.473, 1.536, 8.286], [1.877, 9.634, 12.207], [4.043, 10.343, 9.682], [7.405, 5.312, 7.697], [1.447, 8.37, 9.276], [3.285, 7.091, 7.918], [7.002, 2.208, 8.356], [9.685, 7.836, 5.501], [5.836, 9.537, 11.866], [8.693, 3.793, 11.151], [7.953, 6.482, 9.981], [2.566, 5.799, 12.461], [9.856, 3.761, 10.018], [8.414, 0.759, 15.336], [2.081, 0.709, 11.784], [8.987, 1.121, 9.746], [0.658, 1.284, 11.227], [4.376, 4.826, 8.276], [3.184, 5.006, 11.203], [6.304, 5.774, 12.105], [4.423, 3.992, 11.474], [0.68, 4.601, 9.598], [0.984, 4.418, 8.033], [3.055, 0.788, 10.491], [5.175, 8.966, 13.252], [9.368, 2.627, 7.526], [9.915, 0.706, 14.746], [7.318, 6.586, 5.371], [1.026, 5.926, 5.775], [5.529, 4.662, 5.916], [3.934, 9.615, 18.861], [3.703, 6.118, 21.433], [6.19, 0.871, 23.192], [3.703, 9.617, 21.434], [5.826, 2.797, 18.908], [6.232, 6.118, 21.235], [0.985, 6.114, 21.256], [0.977, 9.657, 17.166], [6.189, 4.369, 23.189], [3.391, 0.864, 23.253], [5.104, 0.798, 19.593], [8.63, 7.866, 23.255], [0.945, 4.364, 23.212], [6.19, 7.874, 23.185], [8.96, 2.611, 21.44], [8.928, 4.038, 17.391], [0.475, 9.571, 18.986], [1.534, 6.501, 19.131], [1.181, 6.748, 17.195], [3.897, 7.479, 15.153], [3.812, 2.654, 17.848], [6.232, 9.625, 21.231], [2.242, 6.115, 22.836], [7.35, 1.409, 14.238], [2.029, 8.194, 15.948], [9.391, 2.504, 18.644], [10.077, 0.862, 21.735], [7.173, 10.162, 19.242], [7.483, 9.616, 22.82], [1.464, 7.56, 14.067], [0.987, 9.616, 21.254], [2.411, 0.52, 18.981], [0.8, 2.444, 17.721], [2.242, 2.613, 22.835], [9.041, 6.445, 17.073], [10.074, 4.362, 21.738], [10.253, 7.534, 19.556], [7.483, 6.115, 22.822], [2.242, 9.615, 22.836], [8.959, 9.614, 21.438], [2.317, 8.318, 19.228], [7.618, 9.834, 15.577], [6.234, 2.614, 21.232], [8.104, 8.205, 16.775], [6.359, 7.385, 15.865], [9.974, 4.266, 19.651], [7.482, 2.612, 22.821], [3.39, 7.865, 23.252], [4.821, 4.367, 21.716], [2.208, 2.693, 19.125], [5.644, 6.145, 19.07], [0.987, 2.609, 21.253], [3.705, 2.616, 21.436], [4.455, 3.089, 15.913], [8.718, 5.674, 18.797], [9.859, 8.188, 15.636], [4.82, 7.869, 21.714], [4.822, 0.867, 21.715], [4.594, 6.209, 17.41], [0.946, 7.866, 23.212], [8.629, 4.362, 23.253], [2.429, 2.864, 15.348], [10.076, 7.865, 21.738], [7.573, 1.609, 19.14], [8.809, 9.442, 18.331], [10.185, 0.841, 19.647], [0.946, 0.867, 23.212], [8.632, 0.862, 23.254], [3.585, 9.403, 16.936], [8.96, 6.114, 21.443], [3.389, 4.366, 23.25], [4.856, 7.926, 19.674], [10.249, 6.68, 16.122], [5.329, 9.568, 15.469], [6.046, 9.617, 17.804], [6.445, 1.572, 13.002], [9.511, 7.78, 12.515], [6.265, 3.117, 16.97], [2.316, 0.808, 16.358], [4.757, 4.338, 19.677], [0.758, 3.639, 13.503], [7.591, 2.96, 13.94], [8.344, 3.644, 14.988], [0.117, 9.361, 13.776], [3.192, 7.945, 12.806], [10.533, 5.552, 15.153], [8.864, 5.105, 12.065], [7.106, 4.563, 19.103], [1.974, 2.767, 13.768], [8.552, 1.666, 16.738], [7.852, 3.244, 16.42], [6.308, 3.154, 13.061], [4.911, 4.964, 15.171], [10.479, 3.534, 15.526], [2.584, 1.648, 12.967], [2.074, 9.866, 14.854], [2.167, 4.629, 19.17], [0.345, 5.76, 13.091], [7.672, 6.046, 11.434]]}, "notes_on_the_results": {"known_limit": "Where our DFT code holds a lanthanide's 4f shell in the core, it uses pslibrary's PAW files with an added f projector. That projector was set by agreement with VASP, so a repeat in VASP isn't wholly independent. "}, "run_times": ["melt and quench of 2 cells with the learned potential PET-MAD, 64 runs (171 atoms): 2,297 to 5,352 s each on 4 vCPUs (AMD EPYC, Intel Xeon).", "r²SCAN relaxation in our DFT code, 128 runs (171 atoms): 134 to 730 s each on 16 vCPUs (AMD EPYC, Intel Xeon).", "HSE06 single point in our DFT code, 4 runs (171 atoms): 404 to 484 s each on 16 vCPUs (AMD EPYC)."]}